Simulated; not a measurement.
{"material": "Hf0.5Zr0.5O2 with Er on 6.25% of the cation sites and compensating vacancies on 1.56% of the O sites, as a (111) film at -2% biaxial strain", "series": ["Hf0.5Zr0.5O2 with 2 X on cation sites and 1 anion vacancy, in a cell of 32 formula units, as a (111) film at -2% strain: the element X changes", "Hf0.5Zr0.5O2 with 2 Er on cation sites and 1 anion vacancy, in a cell of 32 formula units, as a (111) film: the strain changes", "Fluorite oxides with 2 Er on cation sites and 1 anion vacancy, in a cell of 32 formula units, as a (111) film at -2% strain: the host changes"], "method": "Plane-wave PAW DFT in our DFT code, with static nuclei, in a neutral periodic cell of 32 formula units, Hf15Zr15Er2O63. Structures were searched with the learned potential PET-MAD, which also proposed the steps, and relaxed on r²SCAN+rVV10's forces at the k-point (¼, ¼, ¼). Values in r²SCAN, PBEsol and LDA are each relaxed again in that functional, on its own lattice, and HSE06's are single points on the r²SCAN+rVV10 structures. Energies, gaps and charges are taken on four k-points that include Γ, after a search for lower electronic states, which also tries spin in the main method, and in the others if the gap is narrow. A gap is between the last filled and the first empty level there, a defect's included. The smooth cutoff is centred at 570 eV, or 510 eV in HSE06. The film is a bulk cell with no surfaces, whose plane is held at this strain from the same composition's stress-free polar phase (positive is tensile). It can stretch and shear out of that plane. The polar phase's long axis is a, its polar and spacer layers alternate along b, and its polar axis is c. Space groups are those of the pure oxides. The starting state was tested for a plateau by relaxing its atoms further, towards 0.001 eV/Å, and then its cell if they moved, and any fall of over 0.5 meV per formula unit was kept. The reversed states and any minimum on a route weren't tested so. The cations are in one fixed quasi-random arrangement. The 4f shell of Er is held in the core. Coordinations are Hoppe's effective ones, with their weighted bond lengths. The dopants' and vacancies' sites aren't searched again in the reversed state, so it can differ in energy. Uniform reversal is a climbing elastic band on which the rows of anions along c are held in step, as is the ions' net shift along a and b. The atoms are otherwise free. A barrier is its top over the starting state. That top wasn't tested for a second unstable direction, so a lower way may lie beside it. The polarisation is half the charge that a reversal moves along c, by Berry phases. Those phases, and the images' and the reversed state's energies, are at (¼, ¼, ¼). The steepest slope is the field along c at which the band's own path would run downhill throughout. Nothing is relaxed in a field, so it only estimates the intrinsic coercive field. Real films switch by nuclei and moving walls, at lower fields. The free path holds no atoms, and its barrier depends on the cell's size. It was searched with PET-MAD, on which its way between the saddles rests. The other methods have only the saddle that is highest in the main one.", "known_errors": ["The checks against measurements give mean differences, for r²SCAN+rVV10 unless another method is named. Our marks were set beforehand. A value's is in brackets, and changes between compositions or stresses have to be within 50% of their size, with 80% going the right way.", "The polarisation by the tetragonal route, against spontaneous ones inferred from Y-doped HfO2 films: 12% off on 3 values (mark 20%). This met our marks.", "That polarisation, against √3 times the remanent one of (111) HfO2 films with Ce, Y or Zr: 2.1 times as large on 5 values (mark 20%); the changes are 46% off; 2 of 2 go the right way. This missed our marks. A remanent value counts only the part of a film that is polar and switches.", "The steepest slope of a uniform reversal's energy against its polarisation, on the route where it's least, against the coercive fields along c of (111) HfO2 films with Ce, Y or Zr: 7.7 times as large on 5 values (mark 50%). This missed our marks. Films switch by nuclei and moving walls.", "Barriers have no measured values. Other dopants weren't checked, nor the effects of vacancies or strain.", "VASP's r²SCAN+rVV10 differs by 4% on 22 barriers (of 74 meV per formula unit on average).", "In undoped crystals, on 24 barriers (of 106 meV per formula unit on average), the differences from the RPA are 5% for r²SCAN+rVV10, 7% for r²SCAN, 5% for PBEsol, 9% for LDA and 12% for HSE06.", "The free path is searched twice, the second time harder, and the lower sound one is kept. ", "Our DFT code warns that the Berry phases' mesh is coarse, but 2×2×4 k-points changed 15 polarisations by 0.3% at most.", "Another quasi-random arrangement of the dopants changed 48 uniform barriers by 11% on average, and 37 meV per formula unit at most."], "starting_state": {"r²SCAN+rVV10": {"a_b_c_A": [5.209, 5.023, 5.068], "angles_deg": [88.3, 88.5, 88.6], "volume_per_cation_site_A3": 33.11, "by_element": {"Er": {"coordination": 6.4, "bond_A": 2.233, "bader_charge_e": 2.19}, "Hf": {"coordination": 6.7, "bond_A": 2.117, "bader_charge_e": 2.72}, "Zr": {"coordination": 6.6, "bond_A": 2.129, "bader_charge_e": 2.68}, "O": {"coordination": 3.4, "bond_A": 2.126, "bader_charge_e": -1.36}}, "mean_anion_shifts_from_fluorite_A": {"tetragonal_along_a": 0.336, "polar_along_c": 0.279, "antipolar_along_c": 0.273}, "mean_stress_in_the_plane_GPa": -7.9}, "gap_eV": {"r²SCAN+rVV10": 3.76, "HSE06": 4.87}}, "uniform_reversal": {"by the tetragonal structure": {"motion": "The threefold oxygens go back through their fluorite sites, and the same layers end polar.", "barrier_meV_per_formula_unit": {"r²SCAN+rVV10": 44.2, "r²SCAN": 42.7, "PBEsol": 40.9, "LDA": 37.7, "HSE06": 38.4}, "polarisation_uC_per_cm2": {"r²SCAN+rVV10": 52.2, "r²SCAN": 50.5, "PBEsol": 52.6, "LDA": 54.2}, "steepest_slope_as_a_field_there_and_back_MV_per_cm": {"r²SCAN+rVV10": [8.6, 8.0], "r²SCAN": [8.2, 7.4], "PBEsol": [8.2, 7.8], "LDA": [8.1, 7.3]}, "reversed_state's_energy_meV_per_formula_unit": {"r²SCAN+rVV10": 17.6, "r²SCAN": 17.8, "PBEsol": 16.4, "LDA": 15.8}, "r²SCAN+rVV10": {"band": "It began as a straight one by the undistorted tetragonal structure, since a band by way of the relaxed tetragonal minimum was higher.", "polarisation_normal_to_the_film_uC_per_cm2": 31.1, "anions'_mean_travel_against_the_cations_A": 0.558, "effective_charge_of_an_anion_over_that_travel_e": -1.97, "images": {"charge_switched_uC_per_cm2": [0.0, 6.3, 13.0, 20.9, 29.5, 39.4, 51.0, 62.1, 70.9, 78.0, 89.1, 97.5, 104.4], "energy_meV_per_formula_unit": [0.0, 5.4, 17.1, 27.5, 30.2, 24.0, 20.8, 30.9, 40.9, 44.2, 36.7, 23.2, 17.6], "largest_force_left_eV_per_A": 0.04}}, "top": {"r²SCAN+rVV10": {"a_b_c_A": [5.219, 5.055, 5.063], "angles_deg": [88.0, 88.5, 88.2], "volume_per_cation_site_A3": 33.35, "by_element": {"Er": {"coordination": 6.5, "bond_A": 2.234, "bader_charge_e": 2.2}, "Hf": {"coordination": 6.4, "bond_A": 2.115, "bader_charge_e": 2.73}, "Zr": {"coordination": 6.5, "bond_A": 2.13, "bader_charge_e": 2.69}, "O": {"coordination": 3.3, "bond_A": 2.129, "bader_charge_e": -1.36}}, "mean_anion_shifts_from_fluorite_A": {"tetragonal_along_a": 0.283, "polar_along_c": -0.131, "antipolar_along_c": -0.108}, "mean_stress_in_the_plane_GPa": -6.1}, "gap_eV": {"r²SCAN+rVV10": 4.16, "HSE06": 5.28}}}, "with the layers changing roles": {"motion": "The spacer layers turn polar as the polar ones turn into spacers. Halfway is the Pbcn structure, or the tetragonal one where the antipolar shift vanishes.", "barrier_meV_per_formula_unit": {"r²SCAN+rVV10": 44.7, "r²SCAN": 43.6, "PBEsol": 42.3, "LDA": 40.0, "HSE06": 39.8}, "polarisation_uC_per_cm2": {"r²SCAN+rVV10": 52.9, "r²SCAN": 51.1, "PBEsol": 53.3, "LDA": 55.3}, "steepest_slope_as_a_field_there_and_back_MV_per_cm": {"r²SCAN+rVV10": [8.5, 7.6], "r²SCAN": [8.2, 7.0], "PBEsol": [8.3, 6.8], "LDA": [8.2, 6.4]}, "reversed_state's_energy_meV_per_formula_unit": {"r²SCAN+rVV10": 18.0, "r²SCAN": 18.4, "PBEsol": 19.0, "LDA": 19.9}, "antipolar_shift_near_halfway_A": {"r²SCAN+rVV10": 0.02, "r²SCAN": 0.02, "PBEsol": 0.01, "LDA": 0.01}, "r²SCAN+rVV10": {"polarisation_normal_to_the_film_uC_per_cm2": 31.5, "anions'_mean_travel_against_the_cations_A": 0.565, "effective_charge_of_an_anion_over_that_travel_e": -1.97, "images": {"charge_switched_uC_per_cm2": [0.0, 5.0, 10.2, 15.7, 21.8, 28.3, 35.5, 43.4, 52.0, 61.0, 68.9, 79.3, 83.1, 89.4, 95.1, 100.6, 105.9], "energy_meV_per_formula_unit": [0.0, 3.7, 12.0, 21.4, 28.2, 30.2, 26.9, 21.4, 20.1, 28.1, 38.4, 44.9, 44.0, 38.4, 29.8, 21.9, 18.0], "largest_force_left_eV_per_A": 0.07}}, "top": {"r²SCAN+rVV10": {"a_b_c_A": [5.209, 5.054, 5.069], "angles_deg": [87.9, 88.5, 88.3], "volume_per_cation_site_A3": 33.32, "by_element": {"Er": {"coordination": 6.8, "bond_A": 2.251, "bader_charge_e": 2.2}, "Hf": {"coordination": 6.4, "bond_A": 2.113, "bader_charge_e": 2.73}, "Zr": {"coordination": 6.4, "bond_A": 2.129, "bader_charge_e": 2.69}, "O": {"coordination": 3.3, "bond_A": 2.128, "bader_charge_e": -1.36}}, "mean_anion_shifts_from_fluorite_A": {"tetragonal_along_a": 0.282, "polar_along_c": -0.136, "antipolar_along_c": 0.124}, "mean_stress_in_the_plane_GPa": -6.4}, "gap_eV": {"r²SCAN+rVV10": 4.07, "HSE06": 5.18}}}, "across the cation planes": {"motion": "The threefold oxygens go on through a plane of cations, by the Pbcm structure. That moves charge the opposite way to the other two routes.", "barrier_meV_per_formula_unit": {"r²SCAN+rVV10": 133.9, "r²SCAN": 146.7, "PBEsol": 137.4, "LDA": 134.0, "HSE06": 163.5}, "polarisation_uC_per_cm2": {"r²SCAN+rVV10": 65.4, "r²SCAN": 66.6, "PBEsol": 65.4, "LDA": 65.5}, "steepest_slope_as_a_field_there_and_back_MV_per_cm": {"r²SCAN+rVV10": [15.8, 14.4], "r²SCAN": [16.7, 15.6], "PBEsol": [16.4, 15.1], "LDA": [16.7, 15.3]}, "reversed_state's_energy_meV_per_formula_unit": {"r²SCAN+rVV10": 9.1, "r²SCAN": 9.7, "PBEsol": 9.2, "LDA": 9.1}, "r²SCAN+rVV10": {"polarisation_normal_to_the_film_uC_per_cm2": 39.0, "anions'_mean_travel_against_the_cations_A": 0.68, "effective_charge_of_an_anion_over_that_travel_e": -2.02, "images": {"charge_switched_uC_per_cm2": [0.0, 6.8, 16.5, 29.4, 46.2, 65.7, 83.8, 100.2, 113.8, 123.6, 130.7], "energy_meV_per_formula_unit": [0.0, 6.1, 33.4, 73.6, 114.9, 133.9, 117.5, 77.3, 37.1, 14.8, 9.1], "largest_force_left_eV_per_A": 0.04}}, "top": {"r²SCAN+rVV10": {"a_b_c_A": [5.247, 4.979, 4.984], "angles_deg": [89.7, 89.0, 88.7], "volume_per_cation_site_A3": 32.53, "by_element": {"Er": {"coordination": 6.3, "bond_A": 2.254, "bader_charge_e": 2.19}, "Hf": {"coordination": 6.2, "bond_A": 2.103, "bader_charge_e": 2.71}, "Zr": {"coordination": 6.1, "bond_A": 2.116, "bader_charge_e": 2.67}, "O": {"coordination": 3.1, "bond_A": 2.104, "bader_charge_e": -1.35}}, "mean_anion_shifts_from_fluorite_A": {"tetragonal_along_a": 0.361, "polar_along_c": 0.612, "antipolar_along_c": 0.613}, "mean_stress_in_the_plane_GPa": -5.8}, "gap_eV": {"r²SCAN+rVV10": 3.75, "HSE06": 4.8}}}}, "easiest_uniform_route": {"r²SCAN+rVV10": "by the tetragonal structure or with the layers changing roles (within 2 meV)", "r²SCAN": "by the tetragonal structure or with the layers changing roles (within 2 meV)", "PBEsol": "by the tetragonal structure or with the layers changing roles (within 2 meV)", "LDA": "by the tetragonal structure", "HSE06": "by the tetragonal structure or with the layers changing roles (within 2 meV)"}, "lowest_free_path_found": {"search": "PET-MAD relaxed 14 paths, towards 3 reversed states. The one that was kept, by its r²SCAN+rVV10 top, began as the route across the cation planes, taken by single rows of oxygen. It has 7 high summits in PET-MAD, of which r²SCAN+rVV10 refined 1.", "barrier_meV_per_formula_unit": {"r²SCAN+rVV10": 33.0, "r²SCAN": 34.0, "PBEsol": 30.8, "LDA": 32.9, "HSE06": 35.8}, "PET-MAD": {"deepest_well_on_the_way_under_both_polar_states_meV_per_formula_unit": 11}, "r²SCAN+rVV10": {"barrier_eV_per_cell": 1.06, "barrier_over_the_lowest_uniform_one": 0.75, "rows_of_oxygen_at_the_top": {"under a fifth of the way": 4, "on their way": 4, "over four fifths of the way": 0}}, "top": {"r²SCAN+rVV10": {"a_b_c_A": [5.185, 5.045, 5.104], "angles_deg": [87.7, 88.4, 88.7], "volume_per_cation_site_A3": 33.33, "by_element": {"Er": {"coordination": 6.3, "bond_A": 2.235, "bader_charge_e": 2.19}, "Hf": {"coordination": 6.6, "bond_A": 2.117, "bader_charge_e": 2.72}, "Zr": {"coordination": 6.6, "bond_A": 2.132, "bader_charge_e": 2.68}, "O": {"coordination": 3.3, "bond_A": 2.126, "bader_charge_e": -1.35}}, "mean_anion_shifts_from_fluorite_A": {"tetragonal_along_a": 0.334, "polar_along_c": 0.421, "antipolar_along_c": 0.422}, "mean_stress_in_the_plane_GPa": -5.0}, "gap_eV": {"r²SCAN+rVV10": 3.7, "HSE06": 4.79}}}, "changes": {"from": "Hf0.5Zr0.5O2 with Er on 6.25% of the cation sites and compensating vacancies on 1.56% of the O sites, as a (111) film at 0% biaxial strain", "the barrier to uniform reversal by the tetragonal structure, in meV per formula unit": {"r²SCAN+rVV10": -3.9, "r²SCAN": -5.3, "PBEsol": -5.0, "LDA": -4.6, "HSE06": -8.7, "methods_agree_on_the_sign": "yes"}, "the barrier to uniform reversal with the layers changing roles, in meV per formula unit": {"r²SCAN+rVV10": -3.8, "r²SCAN": -4.2, "PBEsol": -3.9, "LDA": -3.1, "HSE06": -6.7, "methods_agree_on_the_sign": "yes"}, "the barrier to uniform reversal across the cation planes, in meV per formula unit": {"r²SCAN+rVV10": -15.4, "r²SCAN": -13.5, "PBEsol": -13.4, "LDA": -16.3, "HSE06": -13.5, "methods_agree_on_the_sign": "yes"}, "the barrier on the lowest free path found, in meV per formula unit": {"r²SCAN+rVV10": -9.5, "r²SCAN": -8.6, "PBEsol": -9.3, "LDA": -3.3, "HSE06": -5.6, "methods_agree_on_the_sign": "yes", "note": "The two paths lead to different reversed states, by different routes, which the methods can rank differently."}, "the polarisation that reverses by the tetragonal structure, in μC/cm²": {"r²SCAN+rVV10": 3.2, "r²SCAN": 3.1, "PBEsol": 2.9, "LDA": 2.6, "methods_agree_on_the_sign": "yes"}, "the polarisation that reverses across the cation planes, in μC/cm²": {"r²SCAN+rVV10": -1.1, "r²SCAN": -1.0, "PBEsol": -0.9, "LDA": -0.8, "methods_agree_on_the_sign": "yes"}}, "r²SCAN+rVV10_structure_at_the_top_by_the_tetragonal_structure": {"cell_A": [[10.436, 0.202, 0.148], [0.125, 10.109, 0.148], [0.125, 0.202, 10.123]], "fractional_positions": {"Er": "0.9890 0.0050 0.0252; 0.2522 0.5072 0.2830", "Hf": "0.9871 0.0072 0.5294; 0.0039 0.2516 0.7778; 0.9888 0.5044 0.5267; 0.0104 0.7472 0.2747; 0.2393 0.2451 0.5319; 0.2384 0.7421 0.5296; 0.5105 0.2379 0.2815; 0.4955 0.2480 0.7713; 0.5116 0.5129 0.0110; 0.4904 0.5010 0.5198; 0.5088 0.7382 0.2766; 0.7595 0.0182 0.7811; 0.7355 0.2518 0.0340; 0.7425 0.2510 0.5332; 0.7412 0.7582 0.0279", "Zr": "0.0118 0.2451 0.2777; 0.9945 0.5076 0.0296; 0.0074 0.7461 0.7791; 0.2574 0.0046 0.2782; 0.2575 0.0015 0.7767; 0.2361 0.2357 0.0141; 0.2598 0.5064 0.7840; 0.2450 0.7533 0.0301; 0.4973 0.0025 0.0182; 0.4886 0.0016 0.5205; 0.4989 0.7480 0.7647; 0.7653 0.0097 0.2832; 0.7635 0.5077 0.2810; 0.7631 0.5166 0.7806; 0.7454 0.7535 0.5264", "O": "0.1402 0.1202 0.1508; 0.1069 0.1075 0.3990; 0.1399 0.1094 0.6469; 0.1149 0.1252 0.8955; 0.1136 0.3702 0.1317; 0.1590 0.3472 0.3838; 0.0837 0.3565 0.6256; 0.1567 0.3617 0.8735; 0.1399 0.6237 0.1455; 0.1062 0.6183 0.4062; 0.1433 0.6091 0.6520; 0.1120 0.6173 0.9010; 0.0967 0.8617 0.1361; 0.1720 0.8525 0.3747; 0.0825 0.8552 0.6223; 0.1571 0.8603 0.8771; 0.3884 0.1597 0.1453; 0.3566 0.1339 0.4011; 0.3924 0.1286 0.6509; 0.3582 0.1252 0.8945; 0.4167 0.3873 0.3744; 0.3385 0.3800 0.6365; 0.4012 0.3787 0.9072; 0.3993 0.6209 0.1454; 0.3636 0.6413 0.4037; 0.3936 0.6251 0.6499; 0.3628 0.6299 0.8981; 0.3368 0.9021 0.1200; 0.4211 0.8965 0.3667; 0.3363 0.8806 0.6279; 0.4085 0.8852 0.8778; 0.6389 0.1111 0.1507; 0.6133 0.1118 0.4043; 0.6387 0.1215 0.6535; 0.6044 0.1411 0.9030; 0.5718 0.3602 0.1312; 0.6670 0.3541 0.3750; 0.5856 0.3625 0.6309; 0.6559 0.3891 0.8930; 0.6491 0.6140 0.1456; 0.6101 0.6097 0.3995; 0.6438 0.6188 0.6486; 0.6131 0.6412 0.8976; 0.5783 0.8507 0.1225; 0.6657 0.8524 0.3670; 0.5857 0.8603 0.6226; 0.6536 0.8894 0.8892; 0.8837 0.1471 0.1534; 0.8597 0.1393 0.4035; 0.8935 0.1428 0.6495; 0.8503 0.1516 0.8948; 0.8380 0.3957 0.1243; 0.9175 0.3953 0.3768; 0.8325 0.3970 0.6276; 0.9168 0.4017 0.8748; 0.8964 0.6392 0.1496; 0.8580 0.6363 0.3986; 0.8957 0.6414 0.6474; 0.8587 0.6428 0.9006; 0.8313 0.8906 0.1320; 0.9188 0.8938 0.3784; 0.8252 0.9063 0.6193; 0.9048 0.8945 0.8649"}}, "run_times": ["tighter r²SCAN+rVV10 relaxations of the phases in our DFT code, 5 runs (95 atoms): 68 to 123 s each on 8 vCPUs (AMD EPYC 9755, Intel Xeon, Intel Xeon 6975P-C).", "one route's r²SCAN+rVV10 relaxations and elastic bands in our DFT code, with starts and steps from PET-MAD, 4 runs (95 atoms): 639 to 1,571 s each on 8 vCPUs (AMD EPYC 9755).", "a search for paths with PET-MAD, and its r²SCAN+rVV10 saddles in our DFT code, 2 runs (95 atoms): 1,159 to 2,004 s each on 16 vCPUs (AMD EPYC 9755, Intel Xeon 6975P-C).", "r²SCAN+rVV10 single points in our DFT code, with a search for lower electronic states and Bader charges (95 atoms): 2,450 s on 8 vCPUs (AMD EPYC 9755).", "the phases, bands and saddle relaxed again in r²SCAN, in our DFT code, with steps from PET-MAD (95 atoms): 2,348 s on 8 vCPUs (AMD EPYC 9755).", "tighter r²SCAN relaxations of the phases in our DFT code (95 atoms): 332 s on 8 vCPUs (AMD EPYC 9755).", "r²SCAN single points in our DFT code, with a search for lower electronic states (95 atoms): 1,335 s on 8 vCPUs (AMD EPYC 9755).", "the phases, bands and saddle relaxed again in PBEsol, in our DFT code, with steps from PET-MAD (95 atoms): 1,486 s on 8 vCPUs (AMD EPYC 9755).", "tighter PBEsol relaxations of the phases in our DFT code (95 atoms): 198 s on 8 vCPUs (AMD EPYC 9755).", "PBEsol single points in our DFT code, with a search for lower electronic states (95 atoms): 548 s on 8 vCPUs (AMD EPYC 9755).", "the phases, bands and saddle relaxed again in LDA, in our DFT code, with steps from PET-MAD (95 atoms): 2,112 s on 8 vCPUs (AMD EPYC 9755).", "tighter LDA relaxations of the phases in our DFT code (95 atoms): 202 s on 8 vCPUs (AMD EPYC 9755).", "LDA single points in our DFT code, with a search for lower electronic states (95 atoms): 466 s on 8 vCPUs (AMD EPYC 9755).", "HSE06 single points in our DFT code, with a search for lower electronic states (95 atoms): 64 s on one H100.", "r²SCAN+rVV10 single points in our DFT code, with a search for lower electronic states and Berry phases (95 atoms): 2,616 s on 8 vCPUs (AMD EPYC 9755).", "r²SCAN single points in our DFT code, with a search for lower electronic states and Berry phases (95 atoms): 2,433 s on 8 vCPUs (AMD EPYC 9755).", "PBEsol single points in our DFT code, with a search for lower electronic states and Berry phases (95 atoms): 2,104 s on 8 vCPUs (AMD EPYC 9755).", "LDA single points in our DFT code, with a search for lower electronic states and Berry phases (95 atoms): 1,485 s on 8 vCPUs (AMD EPYC 9755)."]}